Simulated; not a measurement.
{"formula": "Na3WF7", "space_group": "Cm", "property": "phonon spectrum", "method": {"name": "harmonic phonons by finite displacements in r²SCAN+U", "program": "Our DFT code for the forces and phonopy 4.13 for the interpolation, with our own scripts for the force constants and sums", "known_error": "In our tests of r²SCAN, 11 of 136 crystals with a measured structure had an imaginary mode, and in 7 crystals whose lowest mode was at 20i to 73i cm⁻¹, VASP's lay within 9 cm⁻¹ of it."}, "notes": ["The force constants are from frozen waves at 6 distinct wavevectors, on a superlattice that is at least 10 Å across.", "The LO–TO splitting is from Born charges and ε∞ found by perturbation theory in our DFT code with PBEsol+U, on the crystal as relaxed in PBEsol+U, with a U of 6.2 eV on W, so the longitudinal modes and the highest frequency are less sure than the rest.", "The optical frequencies at Γ are without the shift of the longitudinal modes.", "The zone's boundary is listed only where a wave doubles the cell.", "The dispersion's lines are in the reciprocal axes of the conventional cell, and run from Γ up to the wave that doubles the primitive cell. A point with * is interpolated, which is least sure for the lowest branches, and can make a real mode imaginary. At ζ = 0 the longitudinal modes have their shift for that direction.", "A negative frequency is an imaginary one.", "Wavevectors q are in the reciprocal axes of the conventional cell. After ≡ comes the shortest equivalent one.", "The values leave out spin–orbit coupling.", "The remaining notes are on the crystal's structure and ground state.", "The gap in r²SCAN+U may be too narrow, but a U on Mo or W can also open a gap in a crystal that is really a metal.", "The magnetic orders were compared without spin–orbit coupling, which is strong on W, and can change which is lowest.", "r²SCAN+U can choose the wrong magnetic order, or give one to a crystal that really has none."], "caution": "Some of these results are doubtful; see the notes after them.", "structure": {"cell": {"a": 7.501, "b": 7.772, "c": 6.09, "beta": 124.03}, "sites": [["Na", "2a", 0, 0, 0], ["Na", "4b", 0.0264, 0.2718, 0.5683], ["W", "2a", 0.4753, 0, 0.0315], ["F", "2a", 0.1485, 0, 0.7601], ["F", "2a", 0.3575, 0, 0.2674], ["F", "2a", 0.6585, 0, 0.8812], ["F", "4b", 0.1766, 0.3318, 0.3098], ["F", "4b", 0.3952, 0.2304, 0.8357]], "relaxed_in": "r²SCAN+U (U = 3 eV on W)", "starting_structure": "a calculated one from the Alexandria database"}, "values": {"has_imaginary_modes": true, "most_imaginary_frequency_cm-1": -20, "most_imaginary_at": "q = (1, 0, 1/2)", "highest_frequency_cm-1": 582, "optical_frequencies_at_gamma_cm-1": [29, 107, 116, 124, 125, 170, 172, 178, 191, 193, 211, 215, 222, 227, 244, 258, 277, 282, 285, 307, 319, 351, 372, 382, 432, 457, 459, 472, 477, 574], "highest_longitudinal_frequency_at_gamma_cm-1": 582, "frequencies_at_zone_boundary_cm-1": {"q = (1, 0, 1/2)": [-20, 59, 76, 88, 94, 123, 135, 139, 154, 174, 194, 194, 208, 213, 219, 228, 233, 240, 245, 285, 289, 290, 308, 331, 357, 376, 406, 439, 458, 477, 479, 491, 572], "q = (1, 0, 0) ≡ (0, 1, 0)": [-6, 71, 82, 84, 93, 123, 128, 142, 164, 170, 194, 198, 208, 211, 217, 220, 241, 242, 256, 285, 290, 293, 311, 331, 349, 368, 413, 439, 440, 478, 481, 513, 568], "q = (1/2, 1/2, 1/2)": [17, 55, 77, 82, 98, 112, 125, 146, 162, 168, 181, 197, 202, 207, 208, 218, 234, 251, 264, 274, 293, 303, 311, 329, 350, 376, 395, 433, 446, 464, 485, 529, 572], "q = (0, 0, 1/2)": [19, 56, 57, 86, 96, 102, 123, 129, 164, 166, 176, 185, 187, 188, 220, 224, 235, 248, 258, 283, 290, 292, 306, 340, 367, 379, 379, 431, 443, 469, 496, 541, 574], "q = (1/2, 1/2, 0)": [31, 56, 79, 87, 103, 116, 130, 143, 155, 175, 187, 190, 198, 203, 210, 219, 232, 248, 254, 276, 287, 298, 305, 334, 348, 384, 391, 435, 444, 478, 479, 526, 576]}, "dispersion_cm-1": {"(ζ, 0, 0)": {"ζ = 0": [0, 0, 0, 29, 108, 116, 125, 125, 170, 173, 180, 191, 194, 211, 215, 224, 229, 257, 258, 277, 282, 290, 307, 335, 351, 380, 382, 437, 457, 472, 477, 528, 582], "ζ = 1/2*": [22, 53, 70, 91, 96, 116, 130, 136, 164, 173, 183, 187, 198, 202, 216, 226, 230, 245, 257, 282, 288, 292, 304, 338, 349, 379, 393, 436, 445, 479, 493, 512, 576], "ζ = 1": [-6, 71, 82, 84, 93, 123, 128, 142, 164, 170, 194, 198, 208, 211, 217, 220, 241, 242, 256, 285, 290, 293, 311, 331, 349, 368, 413, 439, 440, 478, 481, 513, 568]}, "(0, ζ, 0)": {"ζ = 0": [0, 0, 0, 54, 107, 116, 124, 126, 172, 174, 178, 193, 193, 211, 222, 225, 227, 244, 264, 277, 285, 301, 319, 320, 351, 372, 384, 432, 459, 470, 477, 541, 574], "ζ = 1/2*": [32, 49, 54, 83, 106, 120, 132, 139, 171, 172, 177, 189, 205, 208, 213, 215, 241, 248, 254, 284, 289, 297, 313, 327, 350, 375, 390, 436, 452, 475, 477, 528, 573], "ζ = 1": [-6, 71, 82, 84, 93, 123, 128, 142, 164, 170, 194, 198, 208, 211, 217, 220, 241, 242, 256, 285, 290, 293, 311, 331, 349, 368, 413, 439, 440, 478, 481, 513, 568]}, "(0, 0, ζ)": {"ζ = 0": [0, 0, 0, 29, 113, 116, 125, 126, 170, 174, 179, 191, 195, 211, 215, 224, 244, 252, 258, 282, 285, 289, 307, 342, 351, 374, 382, 433, 457, 466, 472, 538, 577], "ζ = 1/4*": [23, 37, 39, 66, 104, 110, 122, 124, 168, 169, 181, 188, 192, 196, 223, 223, 238, 249, 257, 283, 288, 291, 306, 340, 361, 376, 381, 432, 447, 467, 487, 539, 576], "ζ = 1/2": [19, 56, 57, 86, 96, 102, 123, 129, 164, 166, 176, 185, 187, 188, 220, 224, 235, 248, 258, 283, 290, 292, 306, 340, 367, 379, 379, 431, 443, 469, 496, 541, 574]}}, "density_of_states": {"bin_width_cm-1": 40, "percent_of_modes": [3, 6, 8, 7, 13, 13, 8, 11, 6, 6, 3, 7, 4, 2, 3], "percent_imaginary": 0.5}, "mean_frequency_cm-1": null, "zero_point_energy_meV_per_atom": null, "vibrational_entropy_J_per_K_mol_atoms": null, "isochoric_heat_capacity_J_per_K_mol_atoms": null}, "ground_state": {"method": "r²SCAN+U", "program": "our DFT code", "energy_above_hull_meV_per_atom": 0, "magnetic_order": "ferromagnetic", "kind_of_order_is_decided_in_this_method": false}, "notes_on_the_results": {"notes": ["There are imaginary modes at 2 of the 6 wavevectors that were calculated. The lowest calculated mode is 20i cm⁻¹ at q = (1, 0, 1/2). It has 81% of its kinetic energy on F and 10% on W. F moves furthest. So the crystal would probably distort at 0 K, unless zero-point motion prevents it. Heat can make such a structure stable, which harmonic phonons can't show.", "The sums over the modes don't count as values, since they need every mode to be real. With every imaginary mode, which is 0.5% of all, taken as a real one of the same size, the sums over the zone give a mean frequency of 259 cm⁻¹, a zero-point energy of 48.2 meV per atom, and at 298 K an entropy of 26.3 and a heat capacity of 21.4 J/(K·mol of atoms). The lowest gap in the spectrum runs from 146 to 154 cm⁻¹.", "The forces are those of its calculated ferromagnetic order at 0 K.", "The remaining notes are on the crystal's structure and ground state.", "The magnetic order is undecided, since the lowest states are too close to rank with confidence.", "The gap depends on the order: in r²SCAN+U and on the same k-points, another state, with opposed spins and no net moment, has a gap that is 0.05 eV wider."]}, "run_times": {"this_property": ["Our DFT code, r²SCAN+U single point, 39 runs (11 atoms, 96 k-points, spin-polarised): 38 to 85 s each on 4 vCPUs (Intel Xeon), summing to 40 min.", "Our DFT code, r²SCAN+U single point, 123 runs (22 atoms, 48 k-points, spin-polarised): 9 to 48 s each on 16 vCPUs, summing to 41 min.", "Our DFT code, PBEsol+U single point, 5 runs (11 atoms, spin-polarised): from 10 s (36 k-points, light settings) to 53 s (294 k-points) on 4 vCPUs (Intel Xeon), summing to 1.9 min.", "Our DFT code, PBEsol+U search for the lowest filling of the orbitals, 2 runs (11 atoms, 16 k-points, spin-polarised, light settings): 8 to 33 s each on 4 vCPUs (Intel Xeon).", "Our DFT code, PBEsol+U relaxation (11 atoms, 60 k-points, spin-polarised, 7 steps): 31 s on 4 vCPUs (Intel Xeon).", "Our DFT code, PBEsol+U single point with band energies, 2 runs (11 atoms, 294 k-points, spin-polarised): 9 s (bands at 20 k-points) and 22 s (bands at 130 k-points) on 16 vCPUs.", "Our DFT code, PBEsol+U DFPT permittivity and Born charges with their ground state (11 atoms, 60 k-points, further k-points of its own for the field's response, spin-polarised): 25 s on 16 vCPUs (Intel Xeon).", "phonopy, phonon spectrum and thermal properties from given force constants (11 atoms): 4 s on 4 vCPUs (AMD EPYC).", "phonopy, phonon density of states from given force constants (11 atoms): 3 s on 4 vCPUs (AMD EPYC).", "phonopy, phonon dispersion from given force constants (11 atoms): 2 s on 4 vCPUs (AMD EPYC).", "Together these used 14 vCPU-hours."]}}